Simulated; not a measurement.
{"formula": "Mg2HgCdS4", "space_group": "I-42m", "property": "point defect", "of": {"defect": "N on S's site"}, "method": {"name": "DD-RSH-CAM supercell at one k-point, with the atoms held where r²SCAN left them after a search in PBEsol, and corrected for its size", "program": "VASP 6.6.1, with our DFT code for the band gap and the permittivities, and pydefect 0.10.1 for the correction", "known_error": "Four deep acceptors' levels were 0.4 to 1.2 eV deeper than measured."}, "notes": ["Charges from +3 to −1 were calculated, in a supercell of 48 atoms whose images lie 10.8 Å apart. There, at one mean-value k-point, away from Γ, VASP relaxed 20 defect structures with PBEsol, and then, with r²SCAN, the best at each charge that the defect held. A relaxation stops, often at its first step in the second functional, once it is predicted to gain under 4 meV more in the first or 8 meV in the second, and that gain is counted. One that runs out of steps may have up to 50 meV left. The size correction (after Kumagai and Oba) uses a static permittivity of 8.8 to 9.6 by axis.", "Only the nearest neighbours are listed, so longer bonds may be left out.", "The remaining notes are on the crystal's structure and ground state.", "The gap in r²SCAN is typically 20 to 30% too narrow, by our tests."], "caution": "Some of these results are doubtful; see the notes after them.", "values": {"host_band_gap_eV": 3.28, "stable_charges": [3, 2, 1, -1], "transition_levels": [{"charges": "+3/+2", "above_valence_band_eV": 0.94, "below_conduction_band_eV": 2.33}, {"charges": "+2/+1", "above_valence_band_eV": 1.02, "below_conduction_band_eV": 2.25}, {"charges": "+1/-1", "above_valence_band_eV": 1.36, "below_conduction_band_eV": 1.91}]}, "structure": {"cell": {"a": 5.799, "c": 11.475}, "sites": [["Mg", "4d", 0, 0.5, 0.25], ["Hg", "2a", 0, 0, 0], ["Cd", "2b", 0, 0, 0.5], ["S", "8i", 0.2479, 0.2479, 0.3673]], "relaxed_in": "r²SCAN", "starting_structure": "a calculated one from the Alexandria database"}, "ground_state": {"method": "r²SCAN", "program": "our DFT code", "energy_above_hull_meV_per_atom": 27, "magnetic_order": "none"}, "notes_on_the_results": {"notes": ["VASP then ran DD-RSH-CAM on six of the defect's structures and on the perfect cell, with the atoms held. Those are the states that were stable in r²SCAN or might become so, and the hybrid hasn't tested any other charge. The valence-band top is the perfect cell's highest level, moved by r²SCAN's step from its k-point to the true top, and the gap of 3.3 eV is DD-RSH-CAM's by our DFT code. These values leave out spin–orbit coupling, which hardly changes the ground state's gap. DD-RSH-CAM's share of exact exchange falls from 100% at short range to 20% at long range, which is the inverse of the crystal's electronic permittivity, and is half way between at 0.4 Å.", "As the Fermi level rises through the gap, the defect's charge goes from +3 to +2, then +1, then −1. (+3/+2) lies 0.94 eV above the valence-band top and 2.33 eV below the conduction-band bottom. (+2/+1) lies 1.02 eV above the valence-band top and 2.25 eV below the conduction-band bottom. (+1/−1) lies 1.36 eV above the valence-band top and 1.91 eV below the conduction-band bottom. It takes more than one electron at once (negative U), and there the charge 0 lies 0.21 eV higher.", "Counting from the valence-band top, the study from r²SCAN's energies, in HSE06's gap of 2.6 eV, has (+3/+2) at 0.40 eV; (+2/+1) at 0.44 eV; (+1/−1) at 0.76 eV. That puts (+3/+2) 2.18 eV, (+2/+1) 2.14 eV and (+1/−1) 1.82 eV below HSE06's conduction-band bottom.", "At a charge of −1, it has 2 Mg at 2.03 Å, 1 Hg at 2.18 Å and 1 Cd at 2.19 Å, where S had 2 Mg at 2.45 Å, 1 Cd at 2.54 Å and 1 Hg at 2.57 Å. At a charge of +1, it has 1 S at 1.78 Å, 2 Mg at 2.08 to 2.11 Å and 1 Hg at 2.27 Å, where S had 2 Mg at 2.45 Å, 1 Cd at 2.54 Å and 1 Hg at 2.57 Å (of which 1 Cd is now 4.27 Å away), and lies 1.2 Å off the site, and one S atom has moved 1.1 Å towards the defect's site. At a charge of +2, with one unpaired electron and 92% of the atoms' spin on one N and one S, it has 1 S at 1.66 Å, 2 Mg at 2.19 Å and 1 Hg at 2.48 Å, where S had 2 Mg at 2.45 Å, 1 Cd at 2.54 Å and 1 Hg at 2.57 Å (of which 1 Cd is now 4.42 Å away), and lies 1.3 Å off the site, and one S atom has moved 1.3 Å towards the defect's site. At a charge of +3, it has 1 S at 1.66 Å, 2 Mg at 2.07 to 2.15 Å and 1 Hg at 2.39 Å, where S had 2 Mg at 2.45 Å, 1 Cd at 2.54 Å and 1 Hg at 2.57 Å (of which 1 Cd is now 4.30 Å away), and lies 1.1 Å off the site, and one S atom has moved 1.8 Å towards the defect's site, and two S have formed a bond of 2.13 Å.", "At a charge of 0, DD-RSH-CAM leaves a force of 0.8 eV/Å, net of any in the perfect cell, on an atom of a localised state that misses being stable by 0.21 eV, so that state might gain up to some tenths of an eV by relaxing.", "The charge +2 is stable by only 0.04 eV, which is within this method's error, so it may not be stable at all."]}, "run_times": {"this_property": ["Our DFT code, r²SCAN DFPT permittivity and Born charges with their ground state (8 atoms, 75 k-points, further k-points of its own for the field's response): 40 s on 4 vCPUs (AMD EPYC).", "Our DFT code, RPA@r²SCAN dielectric matrix at one q-point with its ground state (8 atoms, 4 k-points, 805 empty bands, 150 eV screening cutoff): 18 s on 16 vCPUs (AMD EPYC).", "Our DFT code, DD-RSH-CAM single point (8 atoms, 75 k-points): 39 s on 16 vCPUs (AMD EPYC).", "Our DFT code, DD-RSH-CAM's screened stand-in single point with band energies (8 atoms, 75 k-points, bands at 1 k-point): 50 s on 16 vCPUs (AMD EPYC).", "Our DFT code, r²SCAN single point (8 atoms, 75 k-points): 7 s on 4 vCPUs (AMD EPYC).", "Our DFT code, HSE06 single point with band energies (8 atoms, 75 k-points, bands at 1 k-point): 42 s on 16 vCPUs (AMD EPYC).", "Our DFT code, r²SCAN single point with band energies (8 atoms, 5×5×5 k-mesh, bands at 4 k-points): 7 s on 4 vCPUs (AMD EPYC).", "Our DFT code, r²SCAN DFPT Γ-point phonons, permittivity and Born charges with their ground state (8 atoms, 75 k-points, further k-points of its own for the field's response): 22 s on 16 vCPUs (AMD EPYC).", "pydefect, finite-size charge corrections, 34 runs: 2 to 5 s each on 4 vCPUs (AMD EPYC), summing to 1.9 min.", "Its runs, timed or not, include those on the perfect crystal, and the semilocal search for the defect's structures."]}}